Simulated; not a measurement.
{"formula": "Tm", "space_group": "P6_3/mmc", "property": "sound speeds, the Debye temperature, and rough estimates of the thermal conductivity", "method": {"name": "Christoffel's equation for sound, starting from the crystal as relaxed in PBEsol", "program": "dft", "run_in": "PBEsol", "by_quantity": ["Debye temperature, longitudinal speed of sound, transverse speed of sound: PBEsol, from the elastic constants"], "in_general": "The elastic constants, from strained cells in the ground state's own method, give the speeds and the Debye temperature. Cahill's model gives the conductivity of a glass, and Slack's formula a rough one for the crystal, with no scattering calculated and the anharmonicity guessed from Poisson's ratio. In our test on 51 measured crystals, with r²SCAN's elastic constants, Slack's was typically off by a factor of 2.6, either way. The ground state's own program gives the stresses. Our own scripts fit the elastic constants to them, and apply the published formulas.", "caveats": ["Our PAW files hold the 4f electrons of Tm in the core, as those of a trivalent ion, so its 4f moments and levels are left out unless a method treats that shell by name."]}, "values": {"longitudinal_sound_speed_of_a_polycrystal_in_km/s": 3.07, "shear_sound_speed_of_a_polycrystal_in_km/s": 1.84, "Debye_mean_of_the_sound_speeds_in_km/s": 2.03, "highest_sound_speed_in_any_direction_in_km/s": 3.16, "lowest_sound_speed_in_any_direction_in_km/s": 1.8, "acoustic_impedance_of_a_polycrystal_in_MRayl": 30.0, "Debye_temperature_from_the_elastic_constants_in_K": 197, "least_lattice_thermal_conductivity_at_300_K_by_Cahill's_model_in_W/(m_K)": 0.39, "lattice_thermal_conductivity_at_300_K_by_Slack's_formula_in_W/(m_K)": null}, "structure": {"cell": {"a": 3.499, "c": 5.421}, "sites": [["Tm", "2c", "1/3", "2/3", 0.25]], "relaxed_in": "PBEsol", "starting_structure": "a measured one from the Crystallography Open Database"}, "notes_on_the_results": {"notes": ["Sound, from the elastic constants by the DFT code's PBEsol: in a polycrystal 3.07 km/s lengthwise and 1.84 in shear, from a bulk modulus of 48.4 GPa, a shear modulus of 32.9 GPa and a density of 9.76 g/cm³. Its acoustic impedance is 30.0 MRayl.", "The three waves' speeds in km/s are 3.08, 1.82 and 1.80 along a; 3.16, 1.80 and 1.80 along c. Over all directions they range from 1.80 to 3.16.", "Debye temperature: 197 K, from a mean speed of 2.03 km/s, which is over the single crystal's directions and weights the slowest waves most.", "Cahill's model gives 0.39 W/(m K) at 300 K for the conductivity that its lattice would have as a glass, which is roughly the least that it could have.", "In PBEsol it is a metal, whose electrons carry and scatter heat, so Slack's estimate is left out."]}, "run_times": {"this_calculation": ["PBEsol relaxation in a fixed cell for the elastic constants, 2 runs (2 atoms, 7,935 k-points, 1 step): 4 s each on 4 vCPUs (AMD EPYC).", "PBEsol relaxation in a fixed cell for the elastic constants, 2 runs (2 atoms, 7,935 k-points, 3 steps): 18 to 35 s each on 16 vCPUs.", "Together these used 15 vCPU-minutes."]}}